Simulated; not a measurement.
{"formula": "TiRuIrAl", "space_group": "F-43m", "property": "Pockels effect", "method": {"name": "r²SCAN perturbation theory for χ⁽²⁾, the Raman tensors, the Born charges and the vibrations at Γ, in a clamped cell at 0 K and at low optical frequency", "program": "The DFT code, with our own scripts for combining those by Veithen, Gonze and Ghosez's formula", "known_error": "The error of these figures isn't known, since our tests against measurement counted no such run."}, "notes": ["A direction in square brackets is a lattice vector's.", "The values leave out spin–orbit coupling.", "The remaining notes are on the crystal's structure and ground state.", "In an intermetallic compound, boride, carbide or silicide of a transition metal, the gap in r²SCAN can be too wide as well as too narrow."], "caution": "Some of these results are doubtful; see the notes after them.", "values": {"largest_r_pm_per_V": null, "largest_n3r_pm_per_V": null, "largest_n3r_over_the_permittivity_along_the_field_pm_per_V": null}, "structure": {"cell": {"a": 6.061}, "sites": [["Ti", "4a", 0, 0, 0], ["Ru", "4c", 0.25, 0.25, 0.25], ["Ir", "4d", 0.75, 0.75, 0.75], ["Al", "4b", 0.5, 0.5, 0.5]], "relaxed_in": "r²SCAN", "starting_structure": "a calculated one from the Open Quantum Materials Database"}, "ground_state": {"method": "r²SCAN", "program": "dft", "energy_above_hull_meV_per_atom": 0, "magnetic_order": "none"}, "notes_on_the_results": {"notes": ["This run failed a check, so its figures are only in these notes, as calculated, and aren't given as values. In r²SCAN the least direct gap is only 0.52 eV, under our limit of 0.7 eV, below which a response of third order depends strongly on the gap, and may not be converged.", "The electrons' response keeps r²SCAN's own gap, which is about 0.3 eV on its k-mesh, though a mesh can miss the band edges. The cell is clamped, as above its acoustic resonances, so the part that a piezoelectric strain adds is left out.", "r in pm/V, with its electrons' and its ions' parts in brackets, and x, y and z along a, b and c: r₄₁ = +0.20 (+0.17, +0.03), and symmetry gives the rest.", "The largest coefficient for any polarisation of the light and direction of the field is 0.23 pm/V, for light polarised along [111] and a field along [111]. The clamped permittivity along that field is 49.0.", "Of that coefficient, taken as positive, the electrons give +0.20 pm/V and the ions +0.03. The ions' largest parts come from the vibrations at 218 cm⁻¹ (+0.13 pm/V, with its kinetic energy 46% on Ir and 42% on Ru) and 262 cm⁻¹ (−0.08 pm/V, with 66% on Ti and 28% on Ru).", "The electrons' refractive index n at low frequency is 5.574. A field E changes the refractive index n by −n³rE/2.", "The product n³r reaches 40.2 pm/V, for about the same light and field as r.", "The ratio of n³r to the clamped permittivity along the field reaches 0.82 pm/V, for about the same light and field as r."]}, "run_times": {"this_property": ["r²SCAN DFPT Raman tensors and χ⁽²⁾ with their ground state (4 atoms, 6×6×6 k-mesh, 16×16×16 k-mesh for the density and further k-points of its own for the field's response): 94 s on 16 vCPUs (AMD EPYC).", "r²SCAN DFPT Γ-point phonons, permittivity and Born charges with their ground state (4 atoms, 9×9×9 k-mesh, 14×14×14 k-mesh for the density and further k-points of its own for the field's response): 41 s on 4 vCPUs (AMD EPYC).", "Together these used 28 vCPU-minutes."]}}